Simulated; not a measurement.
{"guest": "N", "face": "PtSi(011)", "about": "N on the face and between the atoms under it. That bears on whether it gathers at the face of a growing film of PtSi, or is buried in it. The face was cut from the crystal with a = 5.66, b = 3.63, c = 5.97 Å, with Si outermost.", "coverage": "1 N atom in the cell, or 1.3 on each nm²", "method": "Plane-wave PAW DFT in VASP 6.6.1, with its usual datasets at 450 eV. rev-vdW-DF2 made the structures, from the proposals of the learned potential PET-MAD. RPBE, BEEF-vdW and r²SCAN+rVV10 are single points on those, with all lengths scaled to each one's own lattice. The face is an ideal one, in a small cell with no other defect, and energies are electronic unless they say otherwise. The slab is Pt32Si32, 11.3 Å thick with its lowest 20 atoms held, in a cell of 0.79 nm² by 24.9 Å. Its k-mesh is 3×3 for structures and 4×4 shifted for energies, which are extrapolated from a Gaussian smearing of 0.2 eV, and have a dipole correction. The slab's runs have no spin, and each state was tested for a magnet from one start in rev-vdW-DF2. As the clean slab relaxed, an atom moved by 0.34 Å from the ideal cut. Against rev-vdW-DF2's, lengths are +0.7% in RPBE, +0.5% in BEEF-vdW, -0.5% in r²SCAN+rVV10. A depth is measured from the surface that a ball of radius 4 Å traces as it rolls over the film's nuclei. An atom is on the face where that is negative, shallow down to 2.37 Å, and deep from there to 4.73 Å.", "search": "PET-MAD relaxed 224 starts of the atom, on the face and under it, and found 45 minima that leave the other atoms on their sites. DFT relaxed the lowest few of each zone. A zone's state is the lowest that ended there. Any structure in which whole planes of the film had slid was set aside, even if lower, since these values are for the unfaulted film. PET-MAD then tried 96 bands between near minima, and 48 pushes of the atom. A top is the highest saddle that DFT converged on the lowest route that was found between two states, and was followed down on both sides. A route may begin at any site on the face whose depth is less than −0.8 Å, since moves along the face are taken to be easier. A lower state or route may exist, and a hop this near the face needn't have the bulk's barrier. Last, as a test, each buried state with a film atom over 0.6 Å off its clean site was shaken at random, by about 0.08 Å an atom, and relaxed again. One such shake can miss an unstable state.", "known_errors": ["Our check against measurements, mostly quoted ones, had only lone atoms in pure metals, with no halogen and only two on a lattice site. It added the interstitials' zero-point energies. For the deepest H's energy against the enthalpy of solution in the bulk, in 14 cases (H), rev-vdW-DF2 was off by a mean 0.11 eV (24% of their mean size), and by 21% in the changes between them, which met our mark. The first figure is 42% in RPBE, 52% in BEEF-vdW and 23% in r²SCAN+rVV10. For the face's state against the deepest, beside the enthalpy of segregation, in 15 cases (C, S, Si and H), rev-vdW-DF2 was off by a mean 0.29 eV (23% of their mean size), and by 56% in the changes between them, which missed our mark. The first figure is 25% in RPBE, 25% in BEEF-vdW and 30% in r²SCAN+rVV10. Those on a lattice site were off by 0.70 eV (50%) and 0.75 eV (79%), against measurements that we had marked beforehand as weak.", "For the barriers against measured ones, most of which are of diffusion in the bulk and were set beside the inner hop's, in 15 cases (C, H, N and O), rev-vdW-DF2 was off by a mean 0.24 eV (18% of their mean size), and by 34% in the changes between them, which missed our mark. The first figure is 17% in RPBE, 19% in BEEF-vdW and 19% in r²SCAN+rVV10.", "In random samples, the differences between a case's states and tops moved by a mean 0.01 eV (1% of their mean size) and at most 0.10 eV, in 174 cases, with two more k-points each way in rev-vdW-DF2. Lone atoms' formation energies then moved by a mean 0.01 eV (1% of their mean size) and at most 0.14 eV, in 171 cases. The Bader charges' grid wasn't tested.", "Our DFT code, a second code with its own datasets, differed on the energies between states and tops by a mean 0.02 eV (1% of their mean size) and at most 0.14 eV, in 122 cases, and in r²SCAN+rVV10 by a mean 0.02 eV (1% of their mean size) and at most 0.15 eV, in 122 cases. It didn't repeat the formation energies.", "On lattice sites, a larger slab moved those differences in rev-vdW-DF2 by a mean 0.11 eV (13% of their mean size) and at most 0.53 eV, in 18 cases, and the formation energies by a mean 0.09 eV (5% of their mean size) and at most 0.59 eV, in 20 cases.", "Between the atoms, a larger slab moved those differences in rev-vdW-DF2 by a mean 0.08 eV (4% of their mean size) and at most 0.37 eV, in 9 cases, and the formation energies by a mean 0.05 eV (4% of their mean size) and at most 0.20 eV, in 9 cases.", "With three times the starts, on the same potential, 1 of 119 states and 1 of 15 tops were new or over 0.05 eV lower."], "states": {"on the face": {"formation_energy_eV": {"from": "NH3 less 3/2 H2, in the gas", "rev-vdW-DF2": 2.14, "RPBE": 2.52, "BEEF-vdW": 2.26, "r²SCAN+rVV10": 2.36, "range": "0.38 eV, 16% of their mean size", "signs": "agree"}, "in_rev-vdW-DF2": {"depth_Å": -1.21, "height_over_the_clean_face's_outermost_atoms_Å": 0.46, "nearest_neighbours_Å": {"Si": [1.72], "Pt": [2.11]}, "bader_charge_e": -1.31, "largest_move_of_a_film_atom_Å": 0.41, "strain_energy_of_the_film_without_its_guests_on_the_structures_mesh_eV": 0.44, "wavenumbers_cm-1": "361 427 634", "it_and_its_neighbours_Å": "N 0.00 0.00 0.46; Si -1.06 -1.35 0.31; Pt 1.43 -0.70 -0.93"}}, "shallow": {"formation_energy_eV": {"from": "NH3 less 3/2 H2, in the gas", "rev-vdW-DF2": 1.96, "RPBE": 2.36, "BEEF-vdW": 2.0, "r²SCAN+rVV10": 2.09, "range": "0.40 eV, 19% of their mean size", "signs": "agree"}, "energy_over_that_on_the_face_eV": {"rev-vdW-DF2": -0.18, "RPBE": -0.17, "BEEF-vdW": -0.26, "r²SCAN+rVV10": -0.27, "range": "0.10 eV, 45% of their mean size", "signs": "agree"}, "in_rev-vdW-DF2": {"depth_Å": 2.09, "height_over_the_clean_face's_outermost_atoms_Å": -3.11, "nearest_neighbours_Å": {"Si": [1.78, 1.79, 1.85], "Pt": [2.14]}, "bader_charge_e": -1.99, "largest_move_of_a_film_atom_Å": 0.53, "strain_energy_of_the_film_without_its_guests_on_the_structures_mesh_eV": 1.82, "wavenumbers_cm-1": "450 625 689", "it_and_its_neighbours_Å": "N 0.00 0.00 -3.11; Si 0.00 -0.93 -1.58; Si 0.15 1.76 -2.80; Si -1.05 -0.17 -4.62; Pt 1.44 -0.53 -4.60"}}, "deep": {"formation_energy_eV": {"from": "NH3 less 3/2 H2, in the gas", "rev-vdW-DF2": 2.31, "RPBE": 2.8, "BEEF-vdW": 2.46, "r²SCAN+rVV10": 2.55, "range": "0.49 eV, 19% of their mean size", "signs": "agree"}, "energy_over_that_on_the_face_eV": {"rev-vdW-DF2": 0.17, "RPBE": 0.28, "BEEF-vdW": 0.2, "r²SCAN+rVV10": 0.18, "range": "0.11 eV, 53% of their mean size", "signs": "agree"}, "in_rev-vdW-DF2": {"depth_Å": 3.47, "height_over_the_clean_face's_outermost_atoms_Å": -4.68, "nearest_neighbours_Å": {"Si": [1.76, 1.79, 1.84], "Pt": [2.12]}, "bader_charge_e": -1.99, "largest_move_of_a_film_atom_Å": 1.0, "strain_energy_of_the_film_without_its_guests_on_the_structures_mesh_eV": 1.98, "wavenumbers_cm-1": "466 606 741", "it_and_its_neighbours_Å": "N 0.00 0.00 -4.68; Si 1.65 0.40 -5.15; Si -1.18 -0.29 -5.99; Si -0.01 -1.22 -3.31; Pt -0.75 1.35 -3.22"}}}, "barriers": {"rates": "By transition-state theory for one atom, at kT/h over the highest in free energy of the top and the two states, with no tunnelling or count of equivalent paths. Only that atom vibrates, harmonically and as in rev-vdW-DF2, with modes under 50 cm⁻¹ raised to that. At a top it has the two modes across its own motion.", "°C": [200, 300, 400], "from the face to the shallow state": {"route": "PET-MAD's route has 6 saddles, of which DFT tried the highest 4.", "inward": {"no_single_barrier_or_rate": "In rev-vdW-DF2 on the structures' mesh, the route passes a minimum 0.77 eV under this state, at a depth of -1.4 Å, from which it has to climb 1.95 eV. That minimum would hold the atom, and the top's height wouldn't give the time that this way takes.", "top_over_this_state_eV": {"rev-vdW-DF2": 1.19, "RPBE": 1.18, "BEEF-vdW": 1.09, "r²SCAN+rVV10": 1.28, "range": "0.19 eV, 16% of their mean size"}}, "outward": {"no_single_barrier_or_rate": "On PET-MAD the route passes a minimum 0.8 eV under this state, at a depth of -1.3 Å, from which it has to climb 1.4 eV. If it is that deep, it would hold the atom, and the top's height wouldn't give the time that this way takes.", "top_over_this_state_eV": {"rev-vdW-DF2": 1.37, "RPBE": 1.35, "BEEF-vdW": 1.35, "r²SCAN+rVV10": 1.55, "range": "0.20 eV, 14% of their mean size"}}, "top_in_rev-vdW-DF2": {"depth_Å": 0.6, "height_over_the_clean_face's_outermost_atoms_Å": -1.39, "nearest_neighbours_Å": {"Si": [1.7, 1.76]}, "bader_charge_e": -1.77, "largest_move_of_a_film_atom_Å": 0.87, "strain_energy_of_the_film_without_its_guests_on_the_structures_mesh_eV": 1.81, "wavenumbers_cm-1": "318 805", "it_and_its_neighbours_Å": "N 0.00 0.00 -1.39; Si 0.87 1.41 -1.76; Si -0.79 -0.81 -0.04"}, "minima_on_its_two_sides_in_rev-vdW-DF2": {"outer": {"is": "with one of the film's atoms moved by over 1.5 Å", "depth_Å": -1.35, "eV_against_the_top_on_the_structures_mesh": -1.95}, "inner": {"is": "shallow", "depth_Å": 1.38, "eV_against_the_top_on_the_structures_mesh": -0.88}}}, "from the shallow state to the deep state": {"route": "PET-MAD's route has 3 saddles, of which DFT tried the highest 3.", "inward": {"barrier_eV": {"rev-vdW-DF2": 1.25, "RPBE": 1.34, "BEEF-vdW": 1.33, "r²SCAN+rVV10": 1.46, "range": "0.21 eV, 16% of their mean size"}, "rev-vdW-DF2_zero_point_change_to_the_top_eV": -0.03, "rev-vdW-DF2_prefactor_at_300_°C_per_s": "9.1e+12", "log10_rate_constant_per_s": {"rev-vdW-DF2": [-0.1, 2.2, 3.8], "RPBE": [-1.0, 1.5, 3.2], "BEEF-vdW": [-0.9, 1.5, 3.3], "r²SCAN+rVV10": [-2.4, 0.3, 2.3], "range": [2.3, 1.9, 1.5]}}, "outward": {"barrier_eV": {"rev-vdW-DF2": 0.9, "RPBE": 0.89, "BEEF-vdW": 0.87, "r²SCAN+rVV10": 1.01, "range": "0.14 eV, 15% of their mean size"}, "rev-vdW-DF2_zero_point_change_to_the_top_eV": -0.03, "rev-vdW-DF2_prefactor_at_300_°C_per_s": "9.4e+12", "log10_rate_constant_per_s": {"rev-vdW-DF2": [3.6, 5.3, 6.5], "RPBE": [3.8, 5.4, 6.6], "BEEF-vdW": [4.0, 5.6, 6.7], "r²SCAN+rVV10": [2.5, 4.4, 5.7], "range": [1.5, 1.2, 1.0]}}, "top_in_rev-vdW-DF2": {"depth_Å": 3.17, "height_over_the_clean_face's_outermost_atoms_Å": -4.25, "nearest_neighbours_Å": {"Si": [1.71, 1.71], "Pt": [2.08]}, "bader_charge_e": -1.81, "largest_move_of_a_film_atom_Å": 0.38, "strain_energy_of_the_film_without_its_guests_on_the_structures_mesh_eV": 1.29, "wavenumbers_cm-1": "415 896", "it_and_its_neighbours_Å": "N 0.00 0.00 -4.25; Si -0.49 -1.39 -5.10; Si 0.94 0.64 -2.97; Pt -1.78 1.04 -3.98"}, "minima_on_its_two_sides_in_rev-vdW-DF2": {"outer": {"is": "deep", "depth_Å": 2.88, "eV_against_the_top_on_the_structures_mesh": -0.12}, "inner": {"is": "deep", "depth_Å": 3.47, "eV_against_the_top_on_the_structures_mesh": -0.91}}}}, "doubts": ["Some of these results are doubtful; see the notes after them."], "notes_on_the_results": {"doubts": ["The state on the face isn't the lowest that was found. A structure with one of the film's atoms moved by over 1.5 Å lies 0.77 eV lower, in rev-vdW-DF2 on the structures' mesh, and such structures weren't sought for themselves.", "The shallow state has a whole plane of the film shifted sideways by 0.3 Å, so its energy may depend on the slab's size."]}, "run_times": ["rev-vdW-DF2 single points on a crystal at several volumes in VASP (8 atoms): 790 s on 16 vCPUs (AMD EPYC).", "RPBE single points on a crystal at several volumes in VASP (8 atoms): 208 s on 16 vCPUs (AMD EPYC).", "BEEF-vdW single points on a crystal at several volumes in VASP (8 atoms): 862 s on 16 vCPUs (AMD EPYC).", "r²SCAN+rVV10 single points on a crystal at several volumes in VASP (8 atoms): 845 s on 16 vCPUs (AMD EPYC).", "a search with the learned potential PET-MAD, 6 runs (64 to 65 atoms): 17 to 7,406 s each on 16 vCPUs (AMD EPYC, Intel Xeon).", "rev-vdW-DF2 relaxation of a slab in VASP, with the learned potential PET-MAD choosing the steps, 17 runs (64 to 65 atoms): 362 to 2,809 s each on 16 vCPUs (AMD EPYC, Intel Xeon).", "rev-vdW-DF2 single point on a slab in VASP, with Bader's charges by critic2, 7 runs (64 to 65 atoms): 338 to 598 s each on 16 vCPUs (AMD EPYC, Intel Xeon).", "RPBE, BEEF-vdW and r²SCAN+rVV10 single points on a slab in VASP, 6 runs (64 to 65 atoms): 1,714 to 2,808 s each on 16 vCPUs (AMD EPYC, Intel Xeon).", "rev-vdW-DF2 test for spin in VASP (64 atoms): 1,245 s on 16 vCPUs (AMD EPYC).", "rev-vdW-DF2 test for spin, force constants of a guest, and single point without it in VASP, 5 runs (65 atoms): 1,872 to 12,025 s each on 16 vCPUs (AMD EPYC, Intel Xeon).", "rev-vdW-DF2 search for a saddle in VASP, with the learned potential PET-MAD choosing the steps, 7 runs (65 atoms): 960 to 2,425 s each on 16 vCPUs (AMD EPYC, Intel Xeon).", "rev-vdW-DF2 band between two minima in VASP, with the learned potential PET-MAD choosing the steps, 3 runs (65 atoms): 1,144 to 8,218 s each on 32 vCPUs (Intel Xeon).", "rev-vdW-DF2 relaxations from a saddle's two sides in VASP, with the learned potential PET-MAD choosing the steps (65 atoms): 1,404 s on 16 vCPUs (AMD EPYC).", "rev-vdW-DF2 relaxation of a molecule, and its single points in four functionals, in VASP, 2 runs (2 to 4 atoms): 132 to 197 s each on 16 vCPUs (AMD EPYC, Intel Xeon)."]}